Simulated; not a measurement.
{"what": "Decomposition of HfF4 in the gas", "formula": "HfF4", "about": "The first step by which one uncharged molecule falls into two, in the gas, which competes with atomic layer deposition. Routes of several steps, chains of radicals, reactions between molecules and those on surfaces weren't searched, and any of them can be far faster. The molecule is a precursor, a co-reactant or a possible by-product of a cycle that deposits a conductor, and may never have been made. Formulas show which atoms are joined, and no multiple bonds.", "method": {"program": "The DFT code, in Gaussian basis sets, with all electrons and scalar relativity (X2C), but for the values that are marked as in plane waves.", "search": "The learned potential OrbMol-v2 searched each species' shapes, conformers and spins. It also ranked the breaking of every bond outside a ring, and the usual eliminations, in which an atom or group moves through a ring of up to six to another that then leaves. It sought the saddles of up to six with low products. DFT followed the loss of each ligand from a metal, and what the potential found likeliest of the rest. Retro-ene steps, those that break two bonds of a ring, and most within one alkyl group weren't searched.", "structures": "The lowest few forms of each low spin, and the saddles, were relaxed in PBE0-D3(BJ), which also gave the harmonic vibrations. That used x2c-TZVPPall on C and H, and the energies' basis on other atoms.", "energies": "Single points on those structures, each with a search for lower electronic states, in x2c-TZVPPall (quadruple zeta from K on) with added diffuse functions, and with no counterpoise correction. Open shells are unrestricted, and so is a singlet where that lowers it. Each species has the spin that is lowest in ωB97M-V, which is the main method, and a saddle has the molecule's. ωB97M(2) is a double hybrid, which can fail badly for a partly filled d shell.", "CCSD(T)": "On restricted Hartree–Fock orbitals, in x2c-TZVPPall, plus MP2's change on going to x2c-QZVPPall with added diffuse functions. Hf to Hg instead have cc-pwCVTZ-PP and cc-pwCVQZ-PP, with core potentials. The valence is correlated, with any shells just under it. It isn't extrapolated to a complete basis.", "plane_waves": "Four functionals that are used on metals' surfaces are shown for comparison, and enter no rate. They are PAW single points on the same structures and spins, with 10 Å or more between periodic images, and cutoffs centred on 510 or 570 eV. RPBE has no dispersion, and optB88-vdW is close kin to rev-vdW-DF2, so their agreement shows little.", "thermal_terms": "An ideal gas of rigid rotors with unscaled harmonic vibrations, in one conformer. The entropy of modes under about 100 cm⁻¹ is damped by Grimme's formula. All the methods share these terms, and the spin–orbit shift.", "charges_and_bond_orders": "Intrinsic charges come from the DFT code's own form of intrinsic atomic orbitals, and bond orders are Wiberg–Mayer indices in similar orbitals.", "rates": "A channel with a saddle has transition-state theory's rate, with no tunnelling. One without is a rough ceiling, as no path was calculated: the equilibrium constant, times the rate at which its products would rejoin at every collision of hard spheres 5 Å across. That ceiling and kT/h cap every channel. A barrier to rejoining, a change of spin or the need to line up can make the real rate lower by powers of ten. Each is then slowed to 100 Pa of N2 by Lindemann and Hinshelwood's formula, with strong collisions and harmonic states. They're forward rates alone, and an error of 10 kJ/mol changes one 8-fold at 300 °C. The shared entropies' error can be tenfold too, and isn't in the spread."}, "check_against_measurements": "On 30 measured transition metals' bond enthalpies (nearly all to F, Cl or methyl, and none of them to Zr or Hf), ωB97M-V is off by a mean of 18 kJ/mol (4.8%), and passes the marks that were set beforehand. On 19 measured enthalpies of splitting dimers (halides of Li, Na, K, Al, Ga, In, Sn and Fe, and Al2Me6), ωB97M-V is off by a mean of 5 kJ/mol (3.1%), and passes the marks that were set beforehand. Its cases on iron's chlorides hadn't all given a value. Those had too few cases like this molecule's fastest channel to check it. Against 5 measured rates of silanes' and aluminium alkyls' eliminations at high pressure, the rates were off by a mean factor of 18.1 in ωB97M-V, 19.8 in PBE0-D3(BJ) and 86.0 in r²SCAN-D4. As free-energy barriers, in ωB97M-V, 8 differences between them of over 0.2 eV (0.68 on average) were 29% off, and 100% had the right sign. So ωB97M-V missed our pass mark (tenfold, with differences under 50% off and 85% right in sign). No transition metal's rate was checked, nor the slowing at low pressure.", "searched": {"starts_of_the_molecule": 20, "channels_ranked_by_the_learned_potential": 2, "saddles_sought": 0, "saddles_that_it_found": 0}, "doubts": ["Some of these results are doubtful; see the notes after them."], "channels": [{"reaction": "HfF4 → HfF3 + F", "how": "a ligand leaves the metal", "products_less_the_molecule": {"enthalpy_at_298_K_kJ_per_mol": {"ωB97M-V": 665.3, "PBE0-D3(BJ)": 648.9, "r²SCAN-D4": 662.4, "ωB97M(2)": 660.6, "CCSD(T)": 674.3}, "agreement": "They agree on its sign, and span 25 kJ/mol, or 4% of ωB97M-V's.", "the_same_in_plane_waves": {"rev-vdW-DF2": 676.9, "r²SCAN+rVV10": 664.5, "optB88-vdW": 672.6, "RPBE": 642.9}, "spin–orbit_shift_within_those_kJ_per_mol (self-consistent two-component PBE0's)": -1.9, "PBE0-D3(BJ)_entropy_at_298_K_and_1_bar_J_per_mol_K": 149}, "ceiling_on_the_forward_rate_at_300_°C": {"log10_per_s_in_100_Pa_of_N2": {"ωB97M-V": -43.1, "PBE0-D3(BJ)": -41.6, "r²SCAN-D4": -42.9, "ωB97M(2)": -42.7, "CCSD(T)": -43.9}, "in_ωB97M-V": {"at_high_pressure": {"log10_per_s": -43.0, "Arrhenius_energy_kJ_per_mol": 662, "log10_of_the_prefactor_per_s": 17.3}, "log10_of_the_share_of_10_Pa_of_this_reactant_that_this_step_alone_would_split_at_equilibrium": -24.5}}}], "oligomers": {"Hf2F8 → 2 HfF4": {"enthalpy_at_298_K_kJ_per_mol": {"ωB97M-V": 100.7, "PBE0-D3(BJ)": 85.4, "r²SCAN-D4": 97.3, "ωB97M(2)": 103.6, "CCSD(T)": 105.6}, "agreement": "They agree on its sign, and span 20 kJ/mol, or 20% of ωB97M-V's.", "the_same_in_plane_waves": {"rev-vdW-DF2": 74.5, "r²SCAN+rVV10": 102.8, "optB88-vdW": 81.6, "RPBE": 35.3}, "spin–orbit_shift_within_those_kJ_per_mol (self-consistent two-component PBE0's)": -0.6, "PBE0-D3(BJ)_entropy_at_298_K_and_1_bar_J_per_mol_K": 149}, "log10_of_the_share_of_formula_units_that_are_single_in_10_Pa": {"100 °C": {"ωB97M-V": -1.4, "PBE0-D3(BJ)": -0.3, "r²SCAN-D4": -1.1, "ωB97M(2)": -1.6, "CCSD(T)": -1.7}, "200 °C": {"ωB97M-V": -0.1, "PBE0-D3(BJ)": 0.0, "r²SCAN-D4": 0.0, "ωB97M(2)": -0.1, "CCSD(T)": -0.2}, "300 °C": {"ωB97M-V": 0.0, "PBE0-D3(BJ)": 0.0, "r²SCAN-D4": 0.0, "ωB97M(2)": 0.0, "CCSD(T)": 0.0}, "400 °C": {"ωB97M-V": 0.0, "PBE0-D3(BJ)": 0.0, "r²SCAN-D4": 0.0, "ωB97M(2)": 0.0, "CCSD(T)": 0.0}}}, "these_channels_together": {"conditions": "10 Pa of the vapour in 100 Pa of N2. In ωB97M-V at 300 °C the fastest is HfF4 → HfF3 + F, which has only a ceiling. Each channel is weighted by the share of the formula units that are in its reactant.", "fastest_of_them_at_300_°C": "the same in every method", "log10_of_the_ceiling_on_the_forward_rate_per_s": {"100 °C": {"ωB97M-V": -76.8, "PBE0-D3(BJ)": -73.4, "r²SCAN-D4": -76.1, "ωB97M(2)": -76.3, "CCSD(T)": -78.3}, "200 °C": {"ωB97M-V": -55.9, "PBE0-D3(BJ)": -54.0, "r²SCAN-D4": -55.5, "ωB97M(2)": -55.4, "CCSD(T)": -57.0}, "300 °C": {"ωB97M-V": -43.1, "PBE0-D3(BJ)": -41.6, "r²SCAN-D4": -42.9, "ωB97M(2)": -42.7, "CCSD(T)": -43.9}, "400 °C": {"ωB97M-V": -34.3, "PBE0-D3(BJ)": -33.0, "r²SCAN-D4": -34.1, "ωB97M(2)": -33.9, "CCSD(T)": -35.0}}, "spread_across_methods_in_powers_of_ten": {"100 °C": 4.9, "200 °C": 3.0, "300 °C": 2.3, "400 °C": 1.9}, "°C_at_which_the_ceiling_on_the_forward_rate_reaches_0.01_per_s": {"ωB97M-V": "over 800", "PBE0-D3(BJ)": "over 800", "r²SCAN-D4": "over 800", "ωB97M(2)": "over 800", "CCSD(T)": "over 800"}, "°C_at_which_HfF4 → HfF3 + F_alone_would_split_1%_of_10_Pa_of_its_reactant_at_equilibrium": {"ωB97M-V": "over 800", "PBE0-D3(BJ)": "over 800", "r²SCAN-D4": "over 800", "ωB97M(2)": "over 800", "CCSD(T)": "over 800"}}, "species": [{"species": "HfF4", "spin_in_ωB97M-V": "singlet", "in_PBE0-D3(BJ)": {"ligands": [{"ligand": "F", "count": 4, "distances_Å": {"Hf–F": [1.887]}, "summed_bond_order": 0.84, "intrinsic_charge_e": -0.5}], "centre's_charge_e": {"intrinsic": 1.99, "Bader": 2.82}, "dipole_moment_D": 0.01, "highest_filled_level_eV": -12.18, "orbital_gap_eV": 11.22, "zero_point_energy_kJ_per_mol": 21.0, "entropy_at_298_K_J_per_mol_K": 327, "atoms_Å": "Hf 0.000 0.000 0.000; F 0.692 -1.494 -0.921; F -1.795 0.276 -0.513; F 0.081 -0.315 1.859; F 1.020 1.529 -0.427"}}, {"species": "Hf2F8", "spin_in_ωB97M-V": "singlet", "in_PBE0-D3(BJ)": {"ligands": [{"ligand": "F", "count": 6, "distances_Å": {"Hf–F": [1.884]}, "summed_bond_order": 0.86, "intrinsic_charge_e": -0.48}, {"ligand": "F, bridging", "count": 2, "distances_Å": {"Hf–F": [2.051, 2.188]}, "summed_bond_order": 0.8, "intrinsic_charge_e": -0.52}], "distances_from_the_first_centre_to_the_others_Å": [3.514], "first_centre's_charge_e": {"intrinsic": 1.96, "Bader": 2.85}, "atoms_Å": "Hf 0.000 0.000 0.000; F 1.474 0.770 -0.886; F 0.377 0.385 1.802; F -1.413 -1.539 0.651; F -1.438 0.999 -0.687; Hf -0.958 -3.378 -0.135; F -2.431 -4.150 0.749; F -1.334 -3.764 -1.936; F 0.455 -1.839 -0.786; F 0.479 -4.378 0.552"}}, {"species": "HfF3", "spin_in_ωB97M-V": "doublet", "spins_relaxed_in_DFT": ["doublet"], "in_PBE0-D3(BJ)": {"ligands": [{"ligand": "F", "count": 3, "distances_Å": {"Hf–F": [1.89]}, "summed_bond_order": 0.85, "intrinsic_charge_e": -0.5}], "centre's_charge_e": {"intrinsic": 1.5, "Bader": 2.2}, "atoms_Å": "Hf 0.000 0.000 0.000; F -0.866 1.624 0.430; F -0.658 -1.080 -1.405; F 1.526 -0.544 0.974"}}, {"species": "F", "spin_in_ωB97M-V": "doublet"}], "relaxed_again_in_plane_waves": {"method": "From the same search, relaxed in rev-vdW-DF2 with the spin held, and with vibrations by finite differences. Its entropy is harmonic, at 1 bar, with softer modes raised to 50 cm⁻¹.", "species": [{"species": "HfF4", "in_rev-vdW-DF2": {"spin": "singlet", "entropy_at_298_K_J_per_mol_K": 329, "wavenumbers_cm⁻¹_(imaginary_as_negative)": "161 161 162 172 172 640 641 641 660"}}, {"species": "Hf2F8", "in_rev-vdW-DF2": {"spin": "singlet", "entropy_at_298_K_J_per_mol_K": 526, "wavenumbers_cm⁻¹_(imaginary_as_negative)": "29 41 70 71 102 104 117 158 171 183 185 192 195 212 315 370 477 480 634 641 644 649 660 669"}}]}, "notes_on_the_results": {"doubts": ["The splitting of Hf2F8 isn't counted as decomposition. In ωB97M-V, 4.24% of the formula units in 10 Pa are single HfF4 at 100 °C, and 100% at 400 °C. The total lacks their reactions with each other, and the oligomers' own channels."]}, "run_times": ["search over shapes, conformers and spins, with the learned potential OrbMol-v2, 3 runs (4 to 10 atoms): 11 to 78 s each on 4 vCPUs (AMD EPYC).", "rev-vdW-DF2 relaxations and vibrations in plane waves, in the DFT code, 2 runs (5 to 10 atoms): 1,296 to 1,870 s each on 8 vCPUs (Intel Xeon).", "single points in four functionals in plane waves, in the DFT code, 6 runs (1 to 10 atoms): 52 to 267 s each on 8 vCPUs (AMD EPYC, Intel Xeon).", "PBE0-D3(BJ) relaxations and vibrations, in the DFT code, 3 runs (1 to 5 atoms): 5 to 369 s each on 4 vCPUs (AMD EPYC).", "single points in four functionals, with PBE0's charges and bond orders, in the DFT code, 3 runs (1 to 5 atoms): 7 to 52 s each on 4 vCPUs (AMD EPYC).", "survey of the ways to fall apart, with the learned potential OrbMol-v2 (5 atoms): 24 s on 4 vCPUs (Intel Xeon).", "PBE0 single points without and with spin–orbit coupling, in the DFT code, 3 runs (2 to 5 atoms): 4 to 14 s each on 4 vCPUs (AMD EPYC).", "CCSD(T) in a triple-zeta basis, and MP2 in a quadruple-zeta one, in the DFT code, 2 runs (4 to 5 atoms): 38 to 190 s each on 8 vCPUs (AMD EPYC, Intel Xeon).", "PBE0-D3(BJ) relaxations and vibrations, in the DFT code (10 atoms): 2,877 s on 8 vCPUs (Intel Xeon).", "single points in four functionals, with PBE0's charges and bond orders, in the DFT code (10 atoms): 113 s on 8 vCPUs (AMD EPYC).", "PBE0 single points without and with spin–orbit coupling, in the DFT code (10 atoms): 10 s on 8 vCPUs (AMD EPYC).", "CCSD(T) in a triple-zeta basis, and MP2 in a quadruple-zeta one, in the DFT code (10 atoms): 1,536 s on 32 vCPUs (Intel Xeon).", "CCSD(T) in a triple-zeta basis, and MP2 in a quadruple-zeta one, in the DFT code (1 atoms): 4 s on 4 vCPUs (AMD EPYC)."]}